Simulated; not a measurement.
{"formula": "SrMg9Ir2", "space_group": "I4_1/amd", "property": "electric field gradients and quadrupole couplings", "method": {"name": "r²SCAN", "program": "dft", "known_error": "These runs use's own PAW data, which differ from the ground state's."}, "notes": ["The gradients are for atoms at rest. Vzz is the tensor's principal value of largest size. A coupling is the size of eQVzz/h, for the isotope's tabulated quadrupole moment Q (Stone, IAEA, INDC(NDS)-0833, 2021). A site's number counts its element's sites in the structure's order.", "Spin–orbit coupling is left out, which can move the gradients at and beside Ir. In our tests it moved some heavy elements' by next to nothing, and Bi's in Bi₂Se₃ by over half."], "caution": "Some of these results are doubtful; see the notes after them.", "structure": {"origin_choice": 2, "cell": {"a": 11.613, "c": 7.647}, "sites": [["Sr", "4a", 0, 0.75, 0.125], ["Mg", "4b", 0, 0.25, 0.375], ["Mg", "32i", 0.123, 0.0522, 0.2012], ["Ir", "8d", 0, 0, 0.5]], "relaxed_in": "r²SCAN", "starting_structure": "a calculated one from the Alexandria database"}, "values": {"sites": {"Sr": {"Vzz_1e21_V_per_m2": -0.75, "asymmetry": 0.0, "isotope": "87Sr", "quadrupole_coupling_size_MHz": 5.55, "highest_NQR_line_MHz": 0.925}, "Mg1": {"Vzz_1e21_V_per_m2": 1.65, "asymmetry": 0.0, "isotope": "25Mg", "quadrupole_coupling_size_MHz": 7.92, "highest_NQR_line_MHz": 2.38}, "Mg2": {"Vzz_1e21_V_per_m2": -1.57, "asymmetry": 0.89, "isotope": "25Mg", "quadrupole_coupling_size_MHz": 7.56, "highest_NQR_line_MHz": 2.04}, "Ir": {"Vzz_1e21_V_per_m2": -6.57, "asymmetry": 0.72, "Vzz_axis": "at 77° to its shortest bond (to Mg)", "isotope": "191Ir", "quadrupole_coupling_size_MHz": 130, "highest_NQR_line_MHz": 70.2}}}, "ground_state": {"method": "r²SCAN", "program": "dft", "energy_above_hull_meV_per_atom": 32, "magnetic_order": "none"}, "notes_on_the_results": {"notes": ["At Ir, a coarser mesh of k-points changes the gradient by 6%.", "By Löwdin's projections in the DFT code, Ir's d orbitals hold 8.79 electrons, and dxy + dx²−y² − (dxz + dyz)/2 − dz² is 0.00, with z along the axis of Vzz. These counts move charge from anions to cations, so they compare only between sites with like neighbours, and to about 0.03 electron. A positive imbalance makes Vzz more positive, but uneven p orbitals, which aren't counted, often outweigh it.", "The gradient at Ir is less sure than the known error says.", "At Sr, Mg1 and Mg2, a coarser mesh of k-points may change the gradient by up to a quarter, or by 0.04 × 10²¹ V/m² where it is small.", "Where the asymmetry is near 1, Vzz's sign and axis say little."]}, "run_times": {"this_property": ["r²SCAN single point with electric field gradients (24 atoms, 360 k-points): 73 s on 4 vCPUs (Intel Xeon).", "r²SCAN single point with electric field gradients on a coarser k-mesh as a check (24 atoms, 180 k-points): 55 s on 4 vCPUs (Intel Xeon).", "r²SCAN single point (24 atoms, 180 k-points): 18 s on 16 vCPUs (AMD EPYC).", "Together these used 13 vCPU-minutes."]}}